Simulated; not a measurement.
{"formula": "C26H26F6N8O6Si", "space_group": "P-1", "property": "orbital make-up of the electronic states", "method": {"name": "r²SCAN+rVV10, with Löwdin's projections of the states", "program": "our DFT code", "known_error": "In our tests on 61 crystals, our DFT code and VASP agreed within 0.05 eV on a centre and 1 point on a share nine times in ten, but another choice of orbitals often changes a share by 10 to 60% of itself, and typically moves a centre by 0.1 eV, or by 0.3 for an early metal's d and 0.7 for a metal's p."}, "notes": ["Our DFT code projects the states on free atoms' orbitals, made orthogonal by Löwdin's method, and our own script averages over energy, so counts and shares are approximate.", "A shell's centre is the mean energy of the middle 80% of its filled states, over all its element's atoms, and its marks are the means around their 10% and 90% points. Its count includes its share of the bonds, so a formally empty shell has one too.", "Energies are from the valence-band top, and states are counted down to −12 eV. A shell may have gaps between its marks, so its centre is a mean and needn't be a level. Weight in a distant band can pull a mark far out, and the centre too.", "The shares of the highest filled and the lowest empty state are means over any states that are degenerate with them. Those within 0.3 eV can differ, since a flatter band nearby can outweigh that state.", "The rest of the states lies in shells that aren't named, such as most elements' outer s, or in no orbital, as between the atoms.", "The remaining notes are on the crystal's structure and ground state.", "In a crystal of molecules, the gap in r²SCAN+rVV10 was typically 35 to 45% narrower than by G₀W₀ in our tests."], "caution": "Some of these results are doubtful; see the notes after them.", "structure": {"cell": {"a": 6.304, "b": 7.644, "c": 14.89, "alpha": 105.18, "beta": 99.74, "gamma": 93.71}, "sites": [["Si", "1a", 0, 0, 0], ["C", "2i", 0.0886, 0.7698, 0.4483], ["C", "2i", 0.0848, 0.2143, 0.3911], ["C", "2i", 0.1245, 0.8716, 0.6165], ["C", "2i", 0.1189, 0.3156, 0.5606], ["C", "2i", 0.2123, 0.8629, 0.5369], ["C", "2i", 0.2052, 0.3096, 0.4811], ["C", "2i", 0.2671, 0.4938, 0.8882], ["C", "2i", 0.36, 0.2795, 0.3003], ["C", "2i", 0.3865, 0.7143, 0.8048], ["C", "2i", 0.4166, 0.5478, 0.8398], ["C", "2i", 0.3994, 0.7134, 0.145], ["C", "2i", 0.4148, 0.5578, 0.1763], ["C", "2i", 0.4475, 0.2388, 0.9029], ["O", "2i", 0.0511, 0.697, 0.286], ["O", "2i", 0.3547, 0.8437, 0.3715], ["O", "2i", 0.4678, 0.4085, 0.3614], ["N", "2i", 0.1709, 0.7697, 0.3642], ["N", "2i", 0.1654, 0.1953, 0.3087], ["N", "2i", 0.2872, 0.3438, 0.918], ["N", "2i", 0.4219, 0.2051, 0.2163], ["H", "2i", 0.0792, 0.1051, 0.249], ["H", "2i", 0.1328, 0.5693, 0.9051], ["H", "2i", 0.2172, 0.9481, 0.6856], ["H", "2i", 0.1775, 0.3057, 0.9554], ["H", "2i", 0.2155, 0.3845, 0.6296], ["H", "2i", 0.2615, 0.6747, 0.7402], ["H", "2i", 0.2691, 0.7963, 0.1579], ["H", "2i", 0.3264, 0.8171, 0.8575], ["H", "2i", 0.2939, 0.5205, 0.2136], ["H", "2i", 0.3721, 0.9303, 0.5427], ["H", "2i", 0.3657, 0.3758, 0.4887], ["H", "2i", 0.3167, 0.1171, 0.162], ["H", "2i", 0.4479, 0.1236, 0.932], ["F", "2i", -0.0027, 0.0028, 0.1143], ["F", "2i", 0.0399, 0.2332, 0.0314], ["F", "2i", 0.2697, -0.0044, 0.0198]], "relaxed_in": "r²SCAN+rVV10", "starting_structure": "a measured one from the Crystallography Open Database"}, "values": {"filled_shells": {"Si 3p": {"electrons_per_atom": 0.6, "centre_eV": -6.91, "lower_mark_eV": -7.4, "upper_mark_eV": -5.9}, "C 2p": {"electrons_per_atom": 2.6, "centre_eV": -5.35, "lower_mark_eV": -9.4, "upper_mark_eV": -1.6}, "O 2p": {"electrons_per_atom": 4.5, "centre_eV": -3.36, "lower_mark_eV": -8.1, "upper_mark_eV": -1.2}, "N 2p": {"electrons_per_atom": 3.1, "centre_eV": -6.47, "lower_mark_eV": -10.2, "upper_mark_eV": -1.2}, "H 1s": {"electrons_per_atom": 0.6, "centre_eV": -6.57, "lower_mark_eV": -10.2, "upper_mark_eV": -3.6}, "F 2p": {"electrons_per_atom": 5.7, "centre_eV": -4.8, "lower_mark_eV": -7.4, "upper_mark_eV": -3.2}}, "shares_within_0.3_eV_of_the_valence_band_top_percent": {"C 2p": 54, "N 2p": 34, "O 2p": 10, "the rest": 1}, "shares_within_0.3_eV_of_the_conduction_band_bottom_percent": {"C 2p": 45, "N 2p": 27, "O 2p": 24, "the rest": 3}, "shares_of_the_highest_filled_state_percent": {"C 2p": 54, "N 2p": 34, "O 2p": 11, "the rest": 1}, "shares_of_the_lowest_empty_state_percent": {"C 2p": 35, "O 2p": 33, "N 2p": 28, "the rest": 4}}, "ground_state": {"method": "r²SCAN+rVV10", "program": "our DFT code", "energy_above_hull_meV_per_atom": 267, "magnetic_order": "none"}, "notes_on_the_results": {"notes": ["What a shell has below the lowest energy that is counted, as in the 2s bands of N, O and F, is left out, so its count can be short. That limit may run through a band here, so the marks and centres of N 2p and H 1s may depend on it."]}, "run_times": {"this_property": ["Our DFT code, r²SCAN+rVV10 single point with density of states (73 atoms, 48 k-points, 288-point k-mesh for the density of states): 3.6 min on 16 vCPUs (Intel Xeon)."]}}